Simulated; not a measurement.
{"formula": "SrCa3Pt", "space_group": "Cm", "property": "Bader charges", "method": {"name": "r²SCAN, with Bader's analysis of the density", "program": "our DFT code", "known_error": "In our tests on over 100 crystals, our DFT code's and VASP's mean charges of an element differed by 0.01 e in the median, and by about 0.3 e at most, in perchlorates, where our DFT code's match a calculation with all the electrons."}, "notes": ["Sites are numbered by element in the order of the structure's list, and are given only where an element's atoms differ by 0.05 e or more.", "A Bader charge is not an oxidation state: in a salt it's usually smaller, and in an alloy it also counts how the atoms share the space.", "Our own script averages the atoms' charges, and gives any maximum of the density on a bond between two like atoms of a non-metal or metalloid to those atoms.", "Electrons between the atoms, as in an electride, count as an atom's unless the density has a maximum there.", "The values leave out spin–orbit coupling."], "structure": {"cell": {"a": 13.315, "b": 4.153, "c": 14.035, "beta": 114.95}, "sites": [["Sr", "2a", 0, 0, 0], ["Sr", "2a", 0.0236, 0, 0.3887], ["Ca", "2a", 0.2072, 0, 0.8627], ["Ca", "2a", 0.3287, 0, 0.1316], ["Ca", "2a", 0.359, 0, 0.4993], ["Ca", "2a", 0.4742, 0, 0.7629], ["Ca", "2a", 0.6768, 0, 0.2397], ["Ca", "2a", 0.6822, 0, 0.6364], ["Pt", "2a", 0.0241, 0, 0.6325], ["Pt", "2a", 0.6708, 0, 0.0024]], "relaxed_in": "r²SCAN", "starting_structure": "a calculated one from the Alexandria database"}, "values": {"mean_charges_e": {"Sr": 0.86, "Ca": 0.69, "Pt": -2.92}, "charges_of_unlike_sites_e": {"Sr1": 1.05, "Sr2": 0.67, "Ca1": 0.85, "Ca2": 0.45, "Ca3": 0.79, "Ca4": 0.98, "Ca5": 0.0, "Ca6": 1.04, "Pt1": -3.02, "Pt2": -2.83}, "mean_basin_volumes_Å3": {"Sr": 31.4, "Ca": 29.9, "Pt": 54.8}}, "ground_state": {"method": "r²SCAN", "program": "our DFT code", "energy_above_hull_meV_per_atom": 41, "magnetic_order": "none"}, "notes_on_the_results": {"notes": ["The remaining notes are on the crystal's structure and ground state.", "Another structure of this formula, one from OQMD in space group Cmmm, lies 8 meV per atom below the crystal."]}, "run_times": {"this_property": ["Our DFT code, r²SCAN single point with Bader charges (10 atoms, 288 k-points): 32 s on 16 vCPUs (Intel Xeon)."]}}